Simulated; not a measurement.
{"step": "CH2CCC* → CHCCC* + H*", "face": "Ru(0001)", "about": "Part of a network of reactions for the thermal atomic layer deposition of Ru on itself. The slab was cut from the crystal at rev-vdW-DF2's lattice (a = 2.711, c = 4.276 Å), and is 6.4 Å thick, with its lowest 50% of atoms held. In rev-vdW-DF2's tests of this slab with Cl, CO and an adatom, a finer k-mesh than the energies' moved an energy of adsorption by up to 0.01 eV (0.5%), a wider cell (where the site was the same) by 0.01 eV (0.6%), and more held layers by 0.07 eV (3.3%), where the percentages are of those energies' mean size.", "method": "Plane-wave PAW DFT in our DFT code. rev-vdW-DF2 made the structures and vibrations, from starts that learned potentials proposed, and r²SCAN+rVV10, optB88-vdW and RPBE are single points on those structures. optB88-vdW is close kin to rev-vdW-DF2, so their agreement shows little, and RPBE has no dispersion, so it binds large fragments too weakly. A star marks what is adsorbed. Each fragment is alone in its cell on a clean face, where a film that grows is crowded and rough. Energies are electronic, with no zero-point energy unless they say so. The slab is Ru64, with its lowest 32 atoms held, in a cell of 1.02 nm² by 22.5 Å, with a dipole correction. Its k-mesh is 2×2 shifted for structures and 3×3 shifted for energies, which are extrapolated from a Gaussian smearing of 0.2 eV. Each energy had a search for lower electronic states. rev-vdW-DF2's also tested for a magnet, and the other methods have spin only where it found one. Wavenumbers are with the slab held still, so by the reduced mass the stretch of a bond to one of its atoms is too low, by up to about half where that atom is much the lighter. Reactants and products are each at their lowest found, and apart, from runs that aren't among those timed here. Atoms count as bonded within 1.22 times the sum of their covalent radii plus 0.1 Å, and hollows of different stacking aren't told apart.", "search": "The learned potential PET-MAD began 18 scans and 40 guesses with the bonds half made, and refined the lowest, which it also tried at 24 other places. Another learned potential climbed from 32 copies of the lowest tops. DFT tried 3 of the lowest paths, and a lower one may exist. Moves between sites and conformers are taken to be faster than the step. One calculator jumped between all these structures, which is the likely cause of any warning on its trajectory's energy.", "known_errors": ["Against 15 barriers of small molecules on Ru, Rh, Ir and NiAl, derived from measurements (three are those of functionals that match molecular beams, one of them RPBE), the mean absolute error was 0.41 eV (46% of the mean size) in rev-vdW-DF2, 0.50 (55%) in r²SCAN+rVV10, 0.35 (39%) in optB88-vdW and 0.16 (18%) in RPBE. On average rev-vdW-DF2 put the 7 from the gas 0.56 eV (77%) too low, the 5 splittings on the surface 0.29 eV (31%) too low and the 3 recombinations 0.28 eV (22%) too high. In rev-vdW-DF2, 29 differences between them of over 0.2 eV (0.87 on average) were 58% off, and 86% had the right sign. So rev-vdW-DF2 missed our pass mark (0.2 eV and 25%, with differences under 50% off and 85% right in sign). RPBE met it. Trends between faces are barely tested. No measured case had a halogen, a precursor or a large ligand, or was on Mo or a silicide.", "A random 162 steps were searched again on PET-MAD alone, about three times as hard and from another seed. In rev-vdW-DF2 its top was over 0.1 eV lower (about 14% of a typical barrier) in 24, and that much higher in 11. Only 10 of the lower ones were converged saddles that lead to the products, and those were at most 0.5 eV lower.", "As a test of the program alone, VASP made r²SCAN+rVV10 single points on the same structures for 1099 steps of smaller fragments without spin. Its barriers differed from our DFT code's by a mean 0.004 eV (0.6% of their mean size), and by at most 0.03."], "outcome": "The top is a saddle that was converged on DFT's forces, with a negative curvature along its mode. DFT relaxations from its two sides gave the structures before and after it. Those could stop at 0.05 eV/Å, so either may be a shelf and no true minimum.", "top_above_the_reactants_eV": {"rev-vdW-DF2": 0.62, "r²SCAN+rVV10": 0.59, "optB88-vdW": 0.71, "RPBE": 0.72, "range": "0.13 eV, 20% of their mean size (0.12 eV without RPBE)"}, "reaction_energy_eV": {"rev-vdW-DF2": -0.12, "r²SCAN+rVV10": -0.19, "optB88-vdW": -0.02, "RPBE": 0.0, "range": "0.19 eV, of values near zero (0.17 eV without RPBE)", "signs": "too near zero to tell"}, "rates": {"about": "By transition-state theory, at kT/h over the highest in free energy of the top and the two sides, with no tunnelling, diffusion or count of equivalent paths. Where two fragments meet, a constant is per site, and is to be multiplied by both coverages. The adsorbate's atoms vibrate harmonically on a rigid slab, with imaginary modes and those under 50 cm⁻¹ raised to that, which understates the entropy of what is loosely bound.", "°C": [200, 300, 400], "forward": {"rev-vdW-DF2_zero_point_change_to_the_top_eV": -0.15, "rev-vdW-DF2_prefactor_over_the_top_at_300_°C_per_s": "1.4e+13", "log10_rate_constant_per_s": {"rev-vdW-DF2": [8.1, 9.0, 9.7], "r²SCAN+rVV10": [8.4, 9.3, 9.9], "optB88-vdW": [7.1, 8.2, 9.0], "RPBE": [7.0, 8.1, 9.0], "range": [1.4, 1.2, 0.9], "range_without_RPBE": [1.3, 1.1, 0.9]}}, "backward": {"rev-vdW-DF2_zero_point_change_to_the_top_eV": -0.01, "rev-vdW-DF2_prefactor_over_the_top_at_300_°C_per_s": "1.2e+13", "log10_rate_constant_per_s": {"rev-vdW-DF2": [5.2, 6.6, 7.6], "r²SCAN+rVV10": [4.7, 6.2, 7.3], "optB88-vdW": [5.3, 6.7, 7.6], "RPBE": [5.4, 6.8, 7.7], "range": [0.7, 0.6, 0.4], "range_without_RPBE": [0.6, 0.5, 0.3]}}}, "in_rev-vdW-DF2": {"apart": {"CH2CCC*": "C to 3 Ru (×2); C to 2 Ru; C to 1 Ru", "CHCCC*": "C to 3 Ru; C to 2 Ru (×3)", "H*": "H to 3 Ru"}, "along_the_path": {"before": {"eV_against_the_top_on_the_structures_mesh": -0.32, "parting_C4–H6_Å": 1.09, "bonded": "C to 3 Ru; C to 2 Ru (×2); C to 1 Ru"}, "top": {"eV_against_the_top_on_the_structures_mesh": 0.0, "parting_C4–H6_Å": 1.5, "bonded": "C to 3 Ru; C to 2 Ru (×3); H to 1 Ru"}, "after": {"eV_against_the_top_on_the_structures_mesh": -0.73, "parting_C4–H6_Å": 2.76, "bonded": "C to 3 Ru; C to 2 Ru (×3); H to 3 Ru"}}, "at_the_top": {"bonds_to_the_slab_Å": {"C1–Ru(s)": [1.95, 2.13, 2.24], "C2–Ru(s)": [2.22, 2.37], "C3–Ru(s)": [2.12, 2.14], "C4–Ru(s)": [2.09, 2.32], "H6–Ru(s)": [1.69]}, "own_bonds_Å": {"C1–C2": 1.34, "C2–C3": 1.36, "C3–C4": 1.39, "C4–H5": 1.09}, "bader_charge_e": -0.97, "bader_charges_e": {"C1": -0.36, "C2": -0.23, "C3": -0.27, "C4": -0.18, "H5": 0.1, "H6": -0.02}, "work_function_eV": {"clean": 5.3, "with_it": 4.9}, "d_band_centre_of_the_bonded_atoms_when_clean_eV": -1.46, "largest_move_of_a_slab_atom_Å": 0.14, "wavenumbers_cm-1": "845i 151 216 226 278 312 396 435 477 506 586 822 841 1100 1378 1650 1786 3048", "structure_Å": "C1 0.00 0.00 1.39; C2 -0.95 0.81 1.87; C3 -1.54 2.03 1.67; C4 -2.27 3.20 1.80; H5 -2.91 3.43 2.66; H6 -1.48 4.47 1.78; Ru(s) -1.56 -0.61 0.08; Ru(s) 1.29 -0.61 0.07; Ru(s) -0.11 1.82 0.08; Ru(s) -2.90 1.81 0.06; Ru(s) -1.54 4.20 0.12"}}, "run_times": ["a search for a fragment's poses with the learned potential PET-MAD (70 atoms): 179 s on 16 vCPUs (AMD EPYC).", "a search for a step's saddles with the learned potential PET-MAD (70 atoms): 514 s on 16 vCPUs (AMD EPYC).", "rev-vdW-DF2 search for a saddle and its ends in our DFT code, with the learned potential PET-MAD choosing the steps (70 atoms): 616 s on 16 vCPUs (AMD EPYC).", "rev-vdW-DF2 relaxation of a slab in our DFT code (64 atoms): 29 s on 16 vCPUs (AMD EPYC).", "rev-vdW-DF2 single point on a slab in our DFT code, with a search for lower electronic states, 3 runs (64 to 70 atoms): 16 to 310 s each on 16 vCPUs (AMD EPYC).", "r²SCAN+rVV10 single point on a slab in our DFT code, with a search for lower electronic states, 2 runs (64 to 70 atoms): 114 to 130 s each on 16 vCPUs (AMD EPYC).", "optB88-vdW single point on a slab in our DFT code, with a search for lower electronic states, 2 runs (64 to 70 atoms): 32 to 38 s each on 16 vCPUs (AMD EPYC).", "RPBE single point on a slab in our DFT code, with a search for lower electronic states, 2 runs (64 to 70 atoms): 24 to 31 s each on 16 vCPUs (AMD EPYC).", "searches for saddles and their ends with a learned potential, and not DFT (70 atoms): 14 s on one shared H100.", "rev-vdW-DF2 force constants of an adsorbate by finite differences in our DFT code (70 atoms): 393 s on 16 vCPUs (AMD EPYC)."]}